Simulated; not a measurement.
{"formula": "Zr2Ni2Ge", "space_group": "C2/c", "property": "relaxed structure and formation energy", "method": {"name": "r²SCAN", "program": "dft", "known_error": "On alloys and other crystals with few anions or none in our tests, it missed measured formation enthalpies by 0.05 eV per atom and volumes by 1.5% on average. Its competing phases and elements may have used any of our builds. Put on one zero, their energies agreed within 0.13 meV per atom in nine of ten, but about one magnetic run in fifty ended in another state."}, "notes": ["A learned potential took the relaxation's first steps, and DFT finished it. No distortion of lower symmetry was looked for, except any that an order of spins or orbitals brings, so the crystal may be unstable against one.", "The hull is built from a list of measured and predicted phases of these elements, in the same method. Most of those were relaxed by a learned potential and then loosely by DFT, which in a few left the potential's cell as it was.", "In our tests the cohesive energies of 22 transition metals missed by 0.4 eV per atom on average, and a compound carries its elements' errors in proportion.", "The states at the Fermi level are averaged over about 0.1 eV.", "The formation energy is relative to ω-Zr (lower in r²SCAN than its usual form), ferromagnetic fcc Ni and diamond Ge."], "values": {"formation_energy_eV_per_atom": -0.606, "energy_above_hull_meV_per_atom": 89, "cohesive_energy_eV_per_atom": 5.52, "band_gap_eV": 0.0, "states_at_fermi_level_per_eV_per_atom": 0.84, "unenhanced_sommerfeld_coefficient_mJ_per_K2_per_mol_of_atoms": 1.99, "density_g_per_cm3": 7.83, "volume_Å3_per_atom": 15.79, "magnetic_order": "none", "dimensions_of_bonding": 3, "is_polar": false, "nearest_neighbours_Å": {"Ni–Ge": 2.38, "Zr–Ni": 2.74}, "neighbours": {"Zr": "6 Ni at 2.74 to 2.81 Å, 4 Ge at 2.89 to 3.25 Å and 5 Zr at 3.26 to 3.33 Å", "Ni": "2 Ge at 2.38 and 2.44 Å, 2 Ni at 2.41 and 2.74 Å and 6 Zr at 2.74 to 2.81 Å", "Ge": "4 Ni (2 at 2.38 and 2 at 2.44 Å) and 6 Zr (2 at 2.89, 2 at 2.98 and 2 at 3.04 Å)"}, "shortest_distances_of_other_pairs_Å": {"Ge–Ge": 3.97}, "lowest_mixture_of_other_formulas": [{"formula": "ZrNiGe", "space_group": "F-43m", "share_of_atoms": 0.6, "formation_energy_eV_per_atom": -0.855, "structure_is_by_analogy": true}, {"formula": "ZrNi", "space_group": "Cmcm", "share_of_atoms": 0.4, "formation_energy_eV_per_atom": -0.456, "structure_is_from": "the Materials Project"}], "energy_above_that_mixture_meV_per_atom": 89}, "structure": {"cell": {"a": 8.91, "b": 5.157, "c": 7.079, "beta": 103.78}, "sites": [["Zr", "8f", 0.1495, 0.1315, 0.147], ["Ni", "8f", 0.1346, 0.3728, 0.4985], ["Ge", "4e", 0, 0.6734, 0.25]], "relaxed_in": "r²SCAN", "before_relaxation": {"source": "a calculated one from the Alexandria database", "space_group": "C2/c", "cell": {"a": 8.963, "b": 5.229, "c": 7.1, "beta": 104.2}, "sites": [["Zr", "8f", 0.1506, 0.1318, 0.1472], ["Ni", "8f", 0.1336, 0.3736, 0.4962], ["Ge", "4e", 0, 0.6832, 0.25]]}}, "notes_on_the_results": {"notes": ["Another structure of this formula, one built by analogy in space group P4_2/mnm, lies 31 meV per atom above the crystal.", "No lower state came from starting with parallel or opposed spins."]}, "run_times": {"relaxation_and_ground_state": ["The learned potential PET-OMat, first guess at the structure, which DFT may not use (10 atoms): 10 s on 4 vCPUs (AMD EPYC).", "r²SCAN single point, 2 runs (10 atoms): 7 s (200 k-points, light settings) and 24 s (72 k-points, spin-polarised) on 4 vCPUs (AMD EPYC).", "r²SCAN single point, 15 runs: from 7 s (10 atoms, 200 k-points, spin-polarised, light settings) to 21 s (20 atoms, 100 k-points, spin-polarised, light settings) on 16 vCPUs, summing to 3.5 min.", "r²SCAN relaxation (10 atoms, 240 k-points, 7 steps): 15 s on 16 vCPUs (AMD EPYC).", "r²SCAN single point with band energies (10 atoms, 300 k-points, bands at 369 k-points): 25 s on 16 vCPUs (Intel Xeon).", "Together these used 70 vCPU-minutes."]}}